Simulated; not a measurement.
{"formula": "SrWO4", "space_group": "Cmc2_1", "property": "Bader charges", "method": {"name": "r²SCAN, with Bader's analysis of the density", "program": "our DFT code", "known_error": "In our tests on over 100 crystals, our DFT code's and VASP's mean charges of an element differed by 0.01 e in the median, and by about 0.3 e at most, in perchlorates, where our DFT code's match a calculation with all the electrons."}, "notes": ["Sites are numbered by element in the order of the structure's list, and are given only where an element's atoms differ by 0.05 e or more.", "A Bader charge is not an oxidation state: in a salt it's usually smaller, and in an alloy it also counts how the atoms share the space.", "Our own script averages the atoms' charges, and gives any maximum of the density on a bond between two like atoms of a non-metal or metalloid to those atoms.", "The values leave out spin–orbit coupling.", "The remaining notes are on the crystal's structure and ground state.", "The gap in r²SCAN is typically 20 to 30% too narrow, by our tests."], "values": {"mean_charges_e": {"Sr": 1.68, "W": 3.14, "O": -1.2}, "charges_of_unlike_sites_e": {"O1": -1.22, "O2": -1.23, "O3": -1.13, "O4": -1.25}, "mean_basin_volumes_Å3": {"Sr": 16.3, "W": 8.8, "O": 13.9}}, "structure": {"cell": {"a": 3.872, "b": 14.519, "c": 5.753}, "sites": [["Sr", "4a", 0, 0.1593, 0], ["W", "4a", 0, 0.4103, 0.0429], ["O", "4a", 0, 0.0807, 0.5721], ["O", "4a", 0, 0.3069, 0.2346], ["O", "4a", 0, 0.343, 0.7848], ["O", "4a", 0, 0.4747, 0.3837]], "relaxed_in": "r²SCAN", "starting_structure": "a calculated one from the Alexandria database"}, "ground_state": {"method": "r²SCAN", "program": "our DFT code", "energy_above_hull_meV_per_atom": 99, "magnetic_order": "none"}, "notes_on_the_results": {"notes": ["The remaining notes are on the crystal's structure and ground state.", "The crystal lies 99 meV per atom above another structure of this formula, one from the Materials Project in space group I4_1/a."]}, "run_times": {"this_property": ["Our DFT code, r²SCAN single point with Bader charges (12 atoms, 240 k-points): 32 s on 4 vCPUs (AMD EPYC)."]}}